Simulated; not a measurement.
{"step": "HCOOH* → CHOH* + O*", "covered_by": "(Cp)*, 3 in the cell, or 1.7 a nm²", "abbreviations": {"Cp": "cyclopentadienyl, C5H5"}, "face": "Rh(211)", "about": "Part of a network of reactions for the thermal atomic layer deposition of Rh on itself. The slab was cut from the crystal at rev-vdW-DF2's lattice (a = 3.811 Å), and is 8.4 Å thick, with its lowest 50% of atoms held. It has (111) terraces three atoms wide, between (100) steps. In rev-vdW-DF2's tests of this slab with Cl, CO and an adatom, a finer k-mesh than the energies' moved an energy of adsorption by up to 0.02 eV (1.3%), a wider cell (where the site was the same) by 0.006 eV (0.4%), and more held layers by 0.03 eV (1.7%), where the percentages are of those energies' mean size. The clean slab has no moment in rev-vdW-DF2, but r²SCAN+rVV10 has a magnetic state that is 2 meV an atom lower, which isn't used.", "method": "Plane-wave PAW DFT in our DFT code. rev-vdW-DF2 made the structures and vibrations, from starts that learned potentials proposed, and r²SCAN+rVV10, optB88-vdW and RPBE are single points on those structures. optB88-vdW is close kin to rev-vdW-DF2, so their agreement shows little. RPBE has no dispersion, so it binds large fragments too weakly, to the slab and to each other. A star marks what is adsorbed. Energies are electronic, with no zero-point energy unless they say so. PET-MAD ran with D3 dispersion. The slab is Rh120, with its lowest 60 atoms held, in a cell of 1.78 nm² by 25 Å, with a dipole correction. Its k-mesh is 2×2 shifted for structures and 2×2 shifted for energies, which are extrapolated from a Gaussian smearing of 0.2 eV. Each energy had a search for lower electronic states. rev-vdW-DF2's also tested for a magnet, and the other methods have spin only where it found one. In a bond or a structure the slab's atoms are marked (s) and the layer's (l), and z is from the slab's highest atom under the layer alone. Atoms count as bonded within 1.22 times the sum of their covalent radii plus 0.1 Å, and hollows of different stacking aren't told apart. Wavenumbers are with the slab held still, so by the reduced mass the stretch of a bond to one of its atoms is too low, by up to about half where that atom is much the lighter. The layer is held still too, so the stretch of a heavy atom's bond to one of its light atoms can be several times too low. The layer's copies are spectators, and whatever the equation names is added to them. Every structure has that same count, which stay whole on the slab but are arranged anew, and its energy is taken against the layer alone, as its own search arranged it, which needn't be the lowest way. What is added can squeeze the spectators into the rest of a small cell, which can cost more than on a wide face at this coverage. Only a metal atom that is added, bare or in a complex, may bond to spectators, and not if one of its ligands is their like. Any other bond to one counts as another species, and so as another step. Whether such a layer would form, or last at a process's temperature, isn't tested here. Each reactant and product is at its lowest found, in a cell of its own with the whole layer.", "the_layer_alone_in_rev-vdW-DF2": {"copies_by_their_bonds": {"C to 1 Rh (×5)": 3}}, "search": "The learned potential PET-MAD began 18 scans and 40 guesses with the bonds half made, tried tops in 64 further arrangements of the spectators, and refined the lowest. DFT tried 3 of its lowest paths, and a lower one may exist. Moves between sites, of the spectators too, are taken to be faster than the step.", "known_errors": ["Against 15 barriers of small molecules on Ru, Rh, Ir and NiAl, derived from measurements (three are those of functionals that match molecular beams, one of them RPBE), the mean absolute error was 0.41 eV (46% of the mean size) in rev-vdW-DF2, 0.50 (55%) in r²SCAN+rVV10, 0.35 (39%) in optB88-vdW and 0.16 (18%) in RPBE. On average rev-vdW-DF2 put the 7 from the gas 0.56 eV (77%) too low, the 5 splittings on the surface 0.29 eV (31%) too low and the 3 recombinations 0.28 eV (22%) too high. In rev-vdW-DF2, 29 differences between them of over 0.2 eV (0.87 on average) were 58% off, and 86% had the right sign. So rev-vdW-DF2 missed our pass mark (0.2 eV and 25%, with differences under 50% off and 85% right in sign). RPBE met it. Trends between faces are barely tested. No measured case had a halogen, a precursor or a large ligand, or was on Mo or a silicide.", "That check is of clean faces. Among spectators only two values were checked, water's binding among O on Ru and CO's barrier to burning among O on Rh (with 0.44 of a layer, against the measured 0.5), and the mean absolute error was 0.18 eV (20% of the mean size) in rev-vdW-DF2, 0.33 (37%) in r²SCAN+rVV10, 0.18 (21%) in optB88-vdW and 0.27 (30%) in RPBE. These are too few for a pass.", "A lower arrangement may exist. A fragment that is no step's reactant has seldom had such a start.", "Of 161 random states and tops on covered faces, a search twice as long from another seed found one lower by over 0.1 eV for 29 (18%), by 1.12 eV at most, and only a higher one for 25. It found one for 1 of the 2 that had none.", "In 14 random cases with no spin in the narrower cells, VASP's r²SCAN+rVV10 gave the saddles' heights over their two ends within 0.008 eV of this program's on average (1.0% of their mean size), and 0.04 eV at worst."], "outcome": "The top is a saddle that was converged on DFT's forces, with a negative curvature along its mode. DFT relaxations from its two sides gave the structures before and after it. Those could stop at 0.05 eV/Å, so either may be a shelf and no true minimum.", "top_above_the_reactants_eV": {"covered": {"rev-vdW-DF2": 1.12, "r²SCAN+rVV10": 1.07, "optB88-vdW": 1.16, "RPBE": 1.46, "range": "0.39 eV, 32% of their mean size (0.09 eV without RPBE)"}, "clean": {"rev-vdW-DF2": 0.9, "r²SCAN+rVV10": 0.94, "optB88-vdW": 0.9, "RPBE": 1.15}}, "top_above_the_free_molecule_eV": {"covered": {"rev-vdW-DF2": 0.14, "r²SCAN+rVV10": -0.11, "optB88-vdW": 0.13, "RPBE": 1.29, "range": "1.40 eV, 335% of their mean size (0.25 eV without RPBE)", "signs": "differ"}, "clean": {"rev-vdW-DF2": -0.1, "r²SCAN+rVV10": -0.26, "optB88-vdW": -0.12, "RPBE": 0.77}}, "top_above_the_products_eV": {"covered": {"rev-vdW-DF2": 1.39, "r²SCAN+rVV10": 1.36, "optB88-vdW": 1.4, "RPBE": 1.72, "range": "0.36 eV, 25% of their mean size (0.04 eV without RPBE)"}}, "reaction_energy_eV": {"covered": {"rev-vdW-DF2": -0.27, "r²SCAN+rVV10": -0.29, "optB88-vdW": -0.24, "RPBE": -0.26, "range": "0.05 eV, 19% of their mean size (0.05 eV without RPBE)", "signs": "agree"}}, "rise_of_the_top_from_the_clean_face_eV": {"rev-vdW-DF2": 0.24, "r²SCAN+rVV10": 0.14, "optB88-vdW": 0.25, "RPBE": 0.52, "range": "0.38 eV, 132% of their mean size (0.11 eV without RPBE)", "signs": "agree"}, "rates": {"about": "By transition-state theory, at kT/h over the highest in free energy of the top and the two sides, with no tunnelling, diffusion or count of equivalent paths. Where two fragments meet, a constant is per site, and is to be multiplied by both coverages. The adsorbate's atoms vibrate harmonically on a rigid slab, with imaginary modes and those under 50 cm⁻¹ raised to that, which understates the entropy of what is loosely bound. They leave out the layer's own vibrations and the entropy of its arrangements.", "°C": [200, 300, 400], "forward": {"rev-vdW-DF2_zero_point_change_to_the_top_eV": -0.05, "rev-vdW-DF2_prefactor_over_the_top_at_300_°C_per_s": "8.0e+11", "log10_rate_constant_per_s": {"rev-vdW-DF2": [0.5, 2.5, 3.9], "r²SCAN+rVV10": [1.1, 3.0, 4.3], "optB88-vdW": [0.0, 2.1, 3.6], "RPBE": [-3.1, -0.5, 1.4], "range": [4.2, 3.5, 2.9], "range_without_RPBE": [1.1, 0.9, 0.7]}}, "backward": {"rev-vdW-DF2_zero_point_change_to_the_top_eV": 0.01, "rev-vdW-DF2_prefactor_over_the_top_at_300_°C_per_s": "4.0e+12", "log10_rate_constant_per_s": {"rev-vdW-DF2": [-2.3, 0.3, 2.2], "r²SCAN+rVV10": [-1.9, 0.6, 2.4], "optB88-vdW": [-2.4, 0.2, 2.1], "RPBE": [-5.8, -2.6, -0.3], "range": [3.9, 3.2, 2.7], "range_without_RPBE": [0.5, 0.4, 0.3]}}, "from_the_gas": {"about": "Of an ideal gas that is trapped at every collision, and then either leaves or takes this step, on 15 sites a nm². It assumes a free way to where the path begins, which may be a ready hole in the layer, so the real chance may be orders of magnitude lower.", "collisions_per_site_and_s_at_10_Pa": [12000.0, 11000.0, 10000.0], "log10_chance_per_collision_if_the_way_in_is_free": {"rev-vdW-DF2": [-5.9, -5.6, -5.4], "r²SCAN+rVV10": [-3.3, -3.4, -3.5], "optB88-vdW": [-5.8, -5.5, -5.3], "RPBE": [-18.2, -15.7, -14.0], "range": [14.9, 12.3, 10.5], "range_without_RPBE": [2.6, 2.2, 1.9]}}}, "in_rev-vdW-DF2": {"apart": {"HCOOH*": "O to 1 Rh", "CHOH*": "C to 2 Rh", "O*": "O to 2 Rh"}, "along_the_path": {"before": {"eV_against_the_top_on_the_structures_mesh": -0.57, "parting_O1–C2_Å": 1.38, "bonded": "O to 2 Rh; C to 1 Rh"}, "top": {"eV_against_the_top_on_the_structures_mesh": 0.0, "parting_O1–C2_Å": 1.99, "bonded": "O to 2 Rh; C to 1 Rh"}, "after": {"eV_against_the_top_on_the_structures_mesh": -0.58, "parting_O1–C2_Å": 2.72, "bonded": "O to 2 Rh; C to 2 Rh"}}, "at_the_top": {"bonds_to_the_slab_Å": {"O1–Rh(s)": [1.95, 1.96], "C2–Rh(s)": [2.0]}, "own_bonds_Å": {"C2–H3": 1.1, "C2–O4": 1.34, "O4–H5": 1.0}, "bader_charge_e": -0.66, "bader_charges_e": {"O1": -0.75, "C2": 0.58, "H3": 0.08, "O4": -1.1, "H5": 0.54}, "work_function_eV": {"the_layer_alone": 4.18, "with_it": 4.29}, "wavenumbers_cm-1": "358i 83 154 243 285 404 467 496 588 920 1127 1160 1358 2957 3218", "to_the_nearest_spectators_Å": ["H5–H(l) 2.08", "H5–H(l) 2.36", "H3–H(l) 2.46"], "structure_Å": "O1 0.00 0.00 1.20; C2 1.86 -0.52 0.74; H3 2.14 0.47 1.13; O4 2.12 -1.48 1.64; H5 1.89 -2.34 1.20; Rh(s) -0.89 1.28 0.02; Rh(s) -0.53 -1.45 0.00; Rh(s) 1.77 -0.93 -1.21; H(l) 3.36 -3.73 1.68; H(l) 0.92 -3.92 2.67; H(l) 4.22 1.37 2.10"}}, "notes": ["Some of the clean face's values are from a cell of another width."], "doubts": ["The barrier to getting through the layer from the gas has no estimate here, and may be what limits this step."], "run_times": ["a search for a fragment's layers with the learned potential PET-MAD (220 atoms): 8,551 s on 16 vCPUs (AMD EPYC).", "anneals by molecular dynamics, and relaxations with a learned potential, and not DFT (150 atoms): 144 s on one shared H100.", "relaxations with a learned potential, and not DFT (150 atoms): 2 s on one shared H100.", "rev-vdW-DF2 relaxation of a slab in our DFT code, 5 runs (150 atoms): 359 to 1,851 s each on 16 vCPUs (AMD EPYC, Intel Xeon).", "rev-vdW-DF2 single point on a slab in our DFT code, with a search for lower electronic states, 4 runs (150 to 155 atoms): 117 to 843 s each on 16 vCPUs (AMD EPYC, Intel Xeon).", "a search for a fragment's poses with the learned potential PET-MAD (125 atoms): 779 s on 16 vCPUs (AMD EPYC).", "a search for a step's saddles with the learned potential PET-MAD, 2 runs (125 to 155 atoms): 876 to 1,979 s each on 16 vCPUs (AMD EPYC).", "a search for a fragment's poses among spectators with the learned potential PET-MAD (155 atoms): 461 s on 16 vCPUs (AMD EPYC).", "rev-vdW-DF2 search for a saddle and its ends in our DFT code, with the learned potential PET-MAD choosing the steps (155 atoms): 2,176 s on 16 vCPUs (AMD EPYC).", "r²SCAN+rVV10 single point on a slab in our DFT code, with a search for lower electronic states, 2 runs (150 to 155 atoms): 331 to 335 s each on 16 vCPUs (AMD EPYC).", "optB88-vdW single point on a slab in our DFT code, with a search for lower electronic states, 2 runs (150 to 155 atoms): 198 to 205 s each on 16 vCPUs (Intel Xeon).", "RPBE single point on a slab in our DFT code, with a search for lower electronic states, 2 runs (150 to 155 atoms): 78 to 144 s each on 16 vCPUs (AMD EPYC, Intel Xeon).", "rev-vdW-DF2 force constants of an adsorbate by finite differences in our DFT code (155 atoms): 1,502 s on 16 vCPUs (AMD EPYC)."]}